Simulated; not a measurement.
{"film": "amorphous In–Ga–Zn oxide (In:Ga:Zn = 3:1:2)", "defect": "one F in place of an O", "series": "F atoms in place of O in amorphous In–Ga–Zn oxide (In:Ga:Zn = 3:1:2), from site to site", "method": "Plane-wave PAW DFT in our DFT code, at the one k-point (¼, ¼, ¼) and at the film's own fixed lattice. r²SCAN found the structures, with the middle of a smooth cutoff at 330 eV in the searches and then at 540 eV. HSE06, DD-PBE0 and HISS are single points at those structures, at 510 eV. DD-PBE0 has 1/ε∞ = 0.26 of exact exchange, by the film's calculated ε∞, and HISS is a double range-separated hybrid. An even number of electrons was relaxed without spin, and then tested for a lower magnetic state in r²SCAN, but not in the hybrids. \"HSE06, relaxed\" is no single point, but has each structure converged again in HSE06. At each charge DFT relaxed starting structures about the site. Where a first round of those gave a form of the wanted sort, with an even number of electrons, a learned potential proposed more. The lowest form of that sort was taken, which needn't be the lowest in the cell. Where hops were searched, it then settled, step by step, into any lower minimum that it reaches with its charge kept, either over less than 0.2 eV or, if that minimum is no hop away, by a way no higher than its lowest hop. The film wasn't annealed about it. At +1 it's the ion F⁻ at the chosen O's site, or within 2.5 Å of it. At −1, r²SCAN searched for a form that traps two further electrons on metals, of which one lies within 4.2 Å of that site or of the ion. Where there is none, or the level (+1/−1) lies over the conduction edge, it's a shallow donor as far as this search shows, and any such trap is at most metastable. Its starts had the ion at or beside its site, so that form and level are for an ion that has had no time to diffuse away. Parting into a neutral vacancy and a distant ion is often lower, and is estimated apart, where both were calculated. That adds the vacancy's formation energy to that of the added ion that is its cell's lowest in r²SCAN, with no interaction or barrier. Charge 0 wasn't searched, since all three traps of one electron that we tested gave it to the band in a larger cell. A formation energy has the Fermi level at the same method's conduction edge, counts F from ½F₂ and O from ½O₂ at rest, and has Kumagai and Oba's correction for a charge's images. A level (q/q′) is the Fermi level at which those charges' lowest forms tie. Unless they say otherwise, levels are counted from the same method's conduction edge in the perfect cell, with its atoms at rest, so a positive one is in the band. The valence edge is that cell's highest filled level, and a level under it means that the holes would rather be in the band. Two charges' forms may lie at different places, and what is calculated from both then includes the energy of that move. The edges are from a 2×2×2 mesh through Γ. Electrons that spread over more than a quarter of the atoms are the band's, and give no value. Atoms' charges and spins, lengths and harmonic wavenumbers are r²SCAN's, the last with all but the defect's own atoms held. A free energy adds the ideal gases, those atoms' modes and an O₂'s spin states, less the chosen O's three modes for each O of the film that those atoms include or replace, and no other change in the film's vibrations or edges. To see whether the glass itself had relaxed, each of r²SCAN's forms was undone and relaxed, which can miss a gain. A form one hop away wasn't, and may include one. It's the end of a hop that was recorded, and others may end lower. In, Ga and Zn count as bonded to O, F or N within 2.65, 2.35 and 2.5 Å, and to Cl within 0.35 more. Two anions are bonded within 2.1 Å, or 2.3 with Cl. A metal's count of O leaves out an added O₂. Its bond to O is broken or made if it passes that length by 0.15 Å on both sides. Coordinates are in Å from the middle of the defect's anions, or from the O that has most of a lone hole, as are a form's distances to the chosen site and to other forms. The film's change leaves out any atom that is added or taken out, with its bonds.", "film's_making": "The film is modelled by 7 cubic, periodic and stoichiometric cells of 168 atoms, with no surface and no hydrogen of their own. A learned potential cooled each from a melt, at 10 K/ps from 1,900 to 700 K, at no pressure. 1 more of this film's cells was dropped for beginning to crystallise. r²SCAN relaxed the cells to zero pressure, though a cube keeps a shear stress of about 1 GPa, and aged them: it put a vacancy (neutral, and +2) or a proton at each O, or a hydride beside each metal atom, relaxed, undid that and relaxed again, and kept any form that was over 0.04 eV lower with no O–O or metal–metal bond. A wider search can still find lower ones. A sputtered or ALD film isn't made so, and its structure may differ.", "known_errors": "At 30 sites of ten such defects in three compositions, r²SCAN's search was repeated with up to twice the starts and other random shakes. Of their 55 forms, 51 kept their energy within 0.05 eV. The other four differed by 0.3 to 0.5 eV (20 to 35% of r²SCAN's mean gap), two each way, so a search can miss a lower form. The two that fell were among the five traps beside F or Cl, so the level (+1/−1) may well be too high, there by 0.15 eV. In cells four times as large, relaxed again in r²SCAN at the lower cutoff and with no new search, 55 formation energies moved by 0.13 eV, and 39 levels by 0.12 (root mean squares; both about 9% of that gap). Those of charged added O, of two holes and of two trapped electrons moved by up to 0.5. At the same structures, 16 r²SCAN levels differed in VASP by 0.04 eV, and 47 formation energies by 0.08 (root mean squares; 3 and 6% of that gap). From each method's conduction edge, 27 two-electron levels of added O, and of N, F or Cl in an O's place, lay on average 0.60 eV higher in r²SCAN than in the RPA with G₀W₀'s edge, and 0.42 higher in HSE06 (20 and 14% of G₀W₀'s gap). DD-PBE0's and HISS's differed from the RPA's by 2 and 4% of it (root mean squares).", "lab_check": "No energy or level of this defect in an amorphous film was compared with a measurement, so those and their trends with composition are unchecked. In crystals, the enthalpies of making ZnF₂ and GaF₃ from their metals' oxides and F₂, with O₂ given off, were compared with measured ones, at 298 K and with r²SCAN's harmonic modes. HSE06's were 2.5% off (0.05 eV for each F; a root mean square), within our bar of 0.2 eV, r²SCAN's and DD-PBE0's 3%, and HISS's 6%. In crystalline In₂O₃ and ZnO, r²SCAN's search found no form that traps further electrons. That agrees with measured films of In₂O₃ and (Mg,Zn)O, in which F is a shallow donor, though most of their F gives no carrier. HSE06's gap of amorphous InGaZnO₄ is 21% under measured ones, and DD-PBE0's and HISS's are 8 to 9% over.", "cell": {"atoms": "In36 Ga12 Zn24 O96", "side_Å": 12.93, "film's_density_g/cm³": 6.19}, "site": "cell 4, site 73 (In2GaZn), an O that was chosen at random, apart from its cell's others, though its defect then led to a lower form of the cell", "that_O_in_the_perfect_film": {"its_metals_(and_how_many_O_each_has)": "Zn at 1.98 Å (4 O), Ga at 2.01 Å (5 O), In at 2.08 Å (5 O), In at 2.18 Å (6 O)", "Bader_charge_e": -1.3, "electron's_potential_energy_over_the_mean_at_O_eV": -0.51, "atoms_within_3.5_Å_of_it_xyz": "O 0.00 0.00 0.00; Zn -0.96 -1.72 -0.17; Ga -0.99 0.84 1.53; In 2.08 0.17 0.06; In -1.16 0.87 -1.62; O -2.46 0.94 0.30; O -0.45 -0.62 2.64; O 0.05 2.36 1.51; O -2.07 -1.14 -1.70; O 0.36 2.58 -1.76; O 2.54 -1.94 -0.09; O 2.43 0.22 2.11; O -0.08 0.20 -3.23; Ga 0.66 3.20 -0.04; O 0.11 -3.30 -0.29; O 2.84 0.27 -1.89"}, "cell's_gap_eV": {"r²SCAN": 1.08, "HSE06": 2.18, "DD-PBE0": 2.97, "HISS": 3.07, "HSE06, relaxed": 2.24}, "calculated_static_permittivity_in_the_correction": 13.9, "charges": [{"charge": "+1", "starting_structures": "26", "it_is": "a fluoride ion", "its_anions": [{"atom": "F", "its_metals_(and_how_many_O_each_has)": "Zn at 2.10 Å (3 O), In at 2.15 Å (4 O), In at 2.29 Å (5 O)", "Bader_charge_e": -0.8}], "from_the_chosen_site_Å": 0.25, "film's_change": {"furthest_move": "Ga by 0.33 Å", "bonds_broken": "1 Ga–O"}, "atoms_within_3.5_Å_xyz": "F 0.00 0.00 0.00; Zn -1.23 -1.71 0.00; In 2.08 0.49 0.22; In -1.40 1.00 -1.53; Ga -1.26 1.00 1.81; O -0.62 -0.58 2.57; O -2.50 1.10 0.43; O -0.06 2.34 1.63; O -2.30 -0.95 -1.42; O 2.42 -1.69 0.10; O -0.23 0.21 -3.01; O 0.14 2.60 -1.58; O -0.04 -3.18 -0.18; O 2.28 0.33 2.27; O 2.69 0.42 -1.76; Ga 0.24 3.37 0.10", "its_own_atoms'_wavenumbers_cm⁻¹": [389, 268, 219], "formation_energy_eV": {"r²SCAN": -0.87, "HSE06": -0.7, "DD-PBE0": -0.37, "HISS": -0.42, "HSE06, relaxed": -0.67}, "of_which_the_images'_correction_in_r²SCAN_eV": 0.1, "to_add_for_a_free_energy_eV": {"against": "1 bar of F₂ and 0.2 bar of O₂", "100 °C": -0.07, "400 °C": -0.13}}, {"charge": "−1", "starting_structures": "41, of which 29 shared their charge with a band, or had no bond to hold it", "it_is": "a fluoride ion, with two electrons trapped near it", "its_anions": [{"atom": "F", "its_metals_(and_how_many_O_each_has)": "Zn at 2.03 Å (3 O), Ga at 2.29 Å (4 O), In at 2.29 Å (5 O), In at 2.33 Å (2 O)", "Bader_charge_e": -0.81}], "trapped_electrons": {"of_the_highest_filled_level": "In with 2 O has 40% (and gains 0.95 e)"}, "from_the_chosen_site_Å": 0.2, "film's_change": {"furthest_move": "O by 1.48 Å", "move_over_0.5_Å": "2 O and 1 Ga", "bonds_broken": "3 In–O, 2 Ga–O and 1 Zn–O", "bonds_made": "2 In–O"}, "atoms_within_3.5_Å_xyz": "F 0.00 0.00 0.00; Zn -1.15 -1.67 -0.16; Ga -1.13 1.02 1.71; In -1.25 1.08 -1.59; In 2.26 0.59 0.05; O -2.44 1.07 0.36; O -0.54 -0.51 2.59; O 0.09 2.35 1.49; O -2.11 -0.91 -1.66; O 2.51 -1.63 -0.15; O -0.02 0.34 -3.04; O 0.06 -3.14 -0.30; O 0.08 2.81 -1.61; O 2.34 0.43 2.22", "its_own_atoms'_wavenumbers_cm⁻¹": [338, 274, 231], "trapped_electrons'_Kohn–Sham_level_from_the_conduction_edge_eV": {"r²SCAN": -0.17, "HSE06": -0.67, "DD-PBE0": -1.38, "HISS": -1.08, "HSE06, relaxed": -0.78}, "formation_energy_eV": {"r²SCAN": 0.65, "HSE06": 0.34, "DD-PBE0": -0.02, "HISS": -0.14, "HSE06, relaxed": 0.28}, "of_which_the_images'_correction_in_r²SCAN_eV": 0.07, "to_add_for_a_free_energy_eV": {"against": "1 bar of F₂ and 0.2 bar of O₂", "100 °C": -0.07}}], "between_the_charges'_forms_in_r²SCAN_Å": {"+1 and −1": 0.1}, "levels_from_the_conduction_edge_eV": {"(+1/−1)": {"r²SCAN": 0.76, "HSE06": 0.52, "DD-PBE0": 0.18, "HISS": 0.14, "HSE06, relaxed": 0.48}}, "stablest_of_these_charges_at_the_conduction_edge,_before_any_hop": {"r²SCAN": "+1", "HSE06": "+1", "DD-PBE0": "+1", "HISS": "+1", "HSE06, relaxed": "+1"}, "those_methods_agree_on_it": true, "notes": ["Adding this defect and undoing it lowered the cell by 0.30 eV in r²SCAN, so the search began again from the lower cell, in which the chosen O may have moved, and all values are counted from that.", "At charge −1, in r²SCAN, the highest filled level lies over the conduction edge or within 0.3 eV of it, so in a larger cell the band may take its electrons.", "In r²SCAN, HSE06, DD-PBE0, HISS and relaxed HSE06 it's a shallow donor here, unless the ion can leave its site behind, and this form at −1 is at most metastable."], "note_on_the_runs": "A run of rough relaxations has up to four, with the time of all and the steps of the longest.", "run_times": ["rough r²SCAN relaxations of a search, in our DFT code, 53 runs (168 atoms): 78 to 3,128 s each on 4 vCPUs (AMD EPYC, Intel Xeon).", "relaxations with a learned potential, and not DFT, 2 runs (168 atoms): 7 to 9 s each on one shared H100.", "r²SCAN relaxation and single point, in our DFT code, 6 runs (168 atoms): 160 to 282 s each on 8 vCPUs (AMD EPYC).", "single points in HSE06, DD-PBE0, HISS, with the search for lower states, in our DFT code, 3 runs (168 atoms): 40 to 46 s each on one H100.", "HSE06 relaxation and single point, in our DFT code, 3 runs (168 atoms): 33 to 36 s each on one H100.", "r²SCAN force constants by finite differences, in our DFT code, 3 runs (168 atoms): 208 to 720 s each on 8 vCPUs (AMD EPYC, Intel Xeon).", "the molecule F₂ in each method, with its modes, in our DFT code (2 atoms): 148 s on 8 vCPUs (AMD EPYC).", "the molecule O₂ in each method, in our DFT code (2 atoms): 46 s on one H200.", "rough r²SCAN relaxations of a search, in our DFT code (168 atoms): 65 s on 8 vCPUs (AMD EPYC).", "single points in r²SCAN, HSE06, DD-PBE0, HISS, with the search for lower states, in our DFT code (168 atoms): 145 s on one H100.", "single points in HSE06, with the search for lower states, in our DFT code (168 atoms): 45 s on one H100."]}